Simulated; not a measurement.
{"series": "Core levels of the products of the adsorption of the methylsilanes on bare GaN(10-10)", "what_changes": "the number of methyl groups", "about": "These values are gathered from the members' own records, and the series may have further members that aren't given here. A pair of members is compared in the methods that have both. The methods disagree on it if two put it in opposite orders, each by more than any stated margin, and it's otherwise too close to tell if one is within that margin. Signs are counted likewise. A percentage is null where the mean size is within the margin. Agreement between methods doesn't show that they're right.", "quantities": [{"quantity": "Si 2p3/2 binding energy from the clean face's vacuum level, in eV", "methods_and_checks": ["Plane-wave PAW DFT in VASP 6.6.1, as the difference of total energies with and without a core hole, corrected on a surface for the hole's periodic images. Each functional takes the same structure, which r²SCAN+rVV10 in our DFT code relaxed, mostly from a learned potential's proposal. Each element's binding energies are tied to one measured line, so the functionals' agreement on their size shows little, and it's their changes between members that test them. The runs have a frozen core, and on our test molecules r²SCAN's 2p shifts of Al, Si, P and S were on average 6 to 7% larger than all-electron PySCF's, by up to 0.6 eV, and some metals' were off by as large a share or more. A small shift whose initial- and final-state parts nearly cancel can be off by a larger one. A member with unlike atoms of an element gives the sort that its note names. Unless the quantity names an element, that atom can be of another element from one member to the next, as the one that binds comes first. Outside metals each face has its own zero, its vacuum level, so a change of binding energy between faces includes that of their potentials, and spectra wouldn't show it as it stands. Members can differ in their site and coverage, and their own records have the known errors."], "members": [{"member": "SiH4", "note": "2p3/2 of Si in SiH3, bonded to 3 H, and to N of the surface; its sort is unchecked against measurements", "r²SCAN": 106.17, "HSE06": 106.2, "PBEsol": 106.11}, {"member": "SiHMe3", "note": "2p3/2 of Si in C2H7Si, bonded to H and 2 C, and to N of the surface; its sort is unchecked against measurements", "r²SCAN": 106.06, "HSE06": 106.1, "PBEsol": 106.03}], "agreement": {"margin": 0.1, "all methods": {"on_each_member's_sign": {"agree": 2, "disagree": 0}, "on_each_pair's_order": {"agree": 0, "disagree": 0, "too_close_to_tell": 1}}, "HSE06 against r²SCAN": {"on_each_member's_sign": {"agree": 2, "disagree": 0}, "on_each_pair's_order": {"agree": 0, "disagree": 0, "too_close_to_tell": 1}, "mean_difference": 0.035, "mean_absolute_difference_as_percent_of_the_mean_size": 0.0, "mean_absolute_difference_in_changes_between_members_as_percent_of_their_mean_size": 9.1}, "PBEsol against r²SCAN": {"on_each_member's_sign": {"agree": 2, "disagree": 0}, "on_each_pair's_order": {"agree": 0, "disagree": 0, "too_close_to_tell": 1}, "mean_difference": -0.045, "mean_absolute_difference_as_percent_of_the_mean_size": 0.0, "mean_absolute_difference_in_changes_between_members_as_percent_of_their_mean_size": 27.3}}}, {"quantity": "shift of the named atom's line from the free molecule's, in eV", "methods_and_checks": ["Plane-wave PAW DFT in VASP 6.6.1, as the difference of total energies with and without a core hole, corrected on a surface for the hole's periodic images. Each functional takes the same structure, which r²SCAN+rVV10 in our DFT code relaxed, mostly from a learned potential's proposal. Each element's binding energies are tied to one measured line, so the functionals' agreement on their size shows little, and it's their changes between members that test them. The runs have a frozen core, and on our test molecules r²SCAN's 2p shifts of Al, Si, P and S were on average 6 to 7% larger than all-electron PySCF's, by up to 0.6 eV, and some metals' were off by as large a share or more. A small shift whose initial- and final-state parts nearly cancel can be off by a larger one. A member with unlike atoms of an element gives the sort that its note names. Unless the quantity names an element, that atom can be of another element from one member to the next, as the one that binds comes first. Outside metals each face has its own zero, its vacuum level, so a change of binding energy between faces includes that of their potentials, and spectra wouldn't show it as it stands. Members can differ in their site and coverage, and their own records have the known errors."], "members": [{"member": "SiH4", "note": "2p3/2 of Si in SiH3, bonded to 3 H, and to N of the surface; counted from free SiH4's Si bonded to 4 H; its sort is unchecked against measurements", "r²SCAN": -0.93, "HSE06": -0.9, "PBEsol": -0.99}, {"member": "SiHMe3", "note": "2p3/2 of Si in C2H7Si, bonded to H and 2 C, and to N of the surface; counted from free SiHMe3's Si bonded to H and 3 C; its sort is unchecked against measurements", "r²SCAN": 0.09, "HSE06": 0.12, "PBEsol": 0.03}], "agreement": {"margin": 0.1, "all methods": {"on_each_member's_sign": {"agree": 1, "disagree": 0, "too_close_to_tell": 1}, "on_each_pair's_order": {"agree": 1, "disagree": 0}}, "HSE06 against r²SCAN": {"on_each_member's_sign": {"agree": 1, "disagree": 0, "too_close_to_tell": 1}, "on_each_pair's_order": {"agree": 1, "disagree": 0}, "mean_difference": 0.03, "mean_absolute_difference_as_percent_of_the_mean_size": 5.9, "mean_absolute_difference_in_changes_between_members_as_percent_of_their_mean_size": 0.0}, "PBEsol against r²SCAN": {"on_each_member's_sign": {"agree": 1, "disagree": 0, "too_close_to_tell": 1}, "on_each_pair's_order": {"agree": 1, "disagree": 0}, "mean_difference": -0.06, "mean_absolute_difference_as_percent_of_the_mean_size": 11.8, "mean_absolute_difference_in_changes_between_members_as_percent_of_their_mean_size": 0.0}}}, {"quantity": "shift from the substrate's own line, of a surface atom that the species has changed, in eV", "methods_and_checks": ["Plane-wave PAW DFT in VASP 6.6.1, as the difference of total energies with and without a core hole, corrected on a surface for the hole's periodic images. Each functional takes the same structure, which r²SCAN+rVV10 in our DFT code relaxed, mostly from a learned potential's proposal. Each element's binding energies are tied to one measured line, so the functionals' agreement on their size shows little, and it's their changes between members that test them. The runs have a frozen core, and on our test molecules r²SCAN's 2p shifts of Al, Si, P and S were on average 6 to 7% larger than all-electron PySCF's, by up to 0.6 eV, and some metals' were off by as large a share or more. A small shift whose initial- and final-state parts nearly cancel can be off by a larger one. A member with unlike atoms of an element gives the sort that its note names. Unless the quantity names an element, that atom can be of another element from one member to the next, as the one that binds comes first. Outside metals each face has its own zero, its vacuum level, so a change of binding energy between faces includes that of their potentials, and spectra wouldn't show it as it stands. Members can differ in their site and coverage, and their own records have the known errors."], "members": [{"member": "SiH4", "note": "1s of surface N bonded to 3 Ga, and to Si of the species; its sort is unchecked against measurements", "r²SCAN": 0.62, "HSE06": 0.63, "PBEsol": 0.55}, {"member": "SiHMe3", "note": "2p3/2 of surface Ga bonded to 3 N, and to C of the species; its sort is unchecked against measurements", "r²SCAN": 0.3, "HSE06": 0.32, "PBEsol": 0.29}], "agreement": {"margin": 0.1, "all methods": {"on_each_member's_sign": {"agree": 2, "disagree": 0}, "on_each_pair's_order": {"agree": 1, "disagree": 0}}, "HSE06 against r²SCAN": {"on_each_member's_sign": {"agree": 2, "disagree": 0}, "on_each_pair's_order": {"agree": 1, "disagree": 0}, "mean_difference": 0.015, "mean_absolute_difference_as_percent_of_the_mean_size": 3.3, "mean_absolute_difference_in_changes_between_members_as_percent_of_their_mean_size": 3.1}, "PBEsol against r²SCAN": {"on_each_member's_sign": {"agree": 2, "disagree": 0}, "on_each_pair's_order": {"agree": 1, "disagree": 0}, "mean_difference": -0.04, "mean_absolute_difference_as_percent_of_the_mean_size": 8.7, "mean_absolute_difference_in_changes_between_members_as_percent_of_their_mean_size": 18.7}}}]}